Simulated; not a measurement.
{"formula": "C6H20FeN14O8", "space_group": "P-1", "property": "effective masses", "method": {"name": "r²SCAN+rVV10 without spin–orbit coupling or phonons, as the bare bands' conductivity masses, averaged over each edge's carriers at 300 K", "program": "The DFT code and BoltzTraP2 26.3.1"}, "notes": ["A carrier's mass is the harmonic mean over directions.", "The distance to the next band is the least at one k-point, among the states within 0.1 eV of the edge.", "A density-of-states mass is that of one band with both spins which would hold as many carriers.", "The moments are held in their order, which a real crystal may have lost at 300 K. Another order, even of nearly the same energy, can halve or double a heavy mass.", "Values are capped at 50 mₑ. A heavier mass is only rough, and the interpolation's noise can make it far too light.", "Coordinates of k are in the reciprocal axes of the conventional cell.", "The remaining notes are on the crystal's structure and ground state.", "Without a U, the gap in r²SCAN+rVV10 of a compound with moments on an open d shell can be several times too narrow.", "r²SCAN+rVV10 can choose the wrong magnetic order, or give one to a crystal that really has none."], "caution": "Some of these results are doubtful; see the notes after them.", "structure": {"cell": {"a": 6.359, "b": 7.405, "c": 10.585, "alpha": 104.14, "beta": 94.81, "gamma": 110.7}, "sites": [["Fe", "1a", 0, 0, 0], ["C", "2i", 0.1253, 0.2874, 0.2896], ["C", "2i", 0.2288, 0.5885, 0.2662], ["C", "2i", 0.27, 0.5668, 0.4966], ["O", "2i", 0.1944, 0.0877, 0.6359], ["O", "2i", 0.2113, 0.1761, 0.899], ["O", "2i", 0.2699, 0.9471, 0.094], ["O", "2i", 0.3643, 0.6394, 0.9662], ["N", "2i", 0.0971, 0.2695, 0.1626], ["N", "2i", 0.1625, 0.4599, 0.1477], ["N", "2i", 0.2087, 0.4872, 0.3593], ["N", "2i", 0.2524, 0.4505, 0.5763], ["N", "2i", 0.3301, 0.5831, 0.6974], ["N", "2i", 0.354, 0.7628, 0.5611], ["N", "2i", 0.3899, 0.7669, 0.6888], ["H", "2i", 0.086, 0.1661, 0.3346], ["H", "2i", 0.2129, 0.1434, 0.8032], ["H", "2i", 0.2087, 0.1969, 0.5964], ["H", "2i", 0.2648, 0.0028, 0.5869], ["H", "2i", 0.2635, 0.5355, 1.0006], ["H", "2i", 0.2902, 0.7506, 0.2894], ["H", "2i", 0.3108, 0.839, 0.0411], ["H", "2i", 0.3382, 0.5889, 0.869], ["H", "2i", 0.3713, 0.2496, 0.9476], ["H", "2i", 0.4025, 0.0426, 0.1622]], "relaxed_in": "r²SCAN+rVV10", "starting_structure": "a measured one from the Crystallography Open Database"}, "values": {"electron_mass_mₑ": "over 50", "electron_masses_by_direction_mₑ": {"at 12° from [111]": "over 50", "at 17° from [1−10]": "over 50", "at 23° from [10−1]": "over 50"}, "electron_density_of_states_mass_mₑ": 16, "effective_density_of_conduction_states_at_300_K_per_cm3": 1.6e+21, "conduction_bottom_at": "zone-boundary point k = (0.5, 0, 0)", "distance_to_the_next_conduction_band_of_its_spin_eV": 0.16, "distance_to_the_conduction_bottom_of_the_other_spin_eV": 0.2, "hole_mass_mₑ": "over 50", "hole_masses_by_direction_mₑ": {"at 6° from [111]": 36, "at 9° from a": "over 50", "at 25° from [01−1]": "over 50"}, "hole_density_of_states_mass_mₑ": 13, "effective_density_of_valence_states_at_300_K_per_cm3": 1.1e+21, "valence_top_at": "Γ", "distance_to_the_next_valence_band_of_its_spin_eV": "over 3", "distance_to_the_valence_top_of_the_other_spin_eV": 1.48}, "ground_state": {"method": "r²SCAN+rVV10", "program": "dft", "energy_above_hull_meV_per_atom": 207, "magnetic_order": "ferromagnetic", "kind_of_order_is_decided_in_this_method": false}, "notes_on_the_results": {"notes": ["Electrons, whose edge lies at the zone-boundary point k = (0.5, 0, 0): 320 mₑ at 12° from [111], 510 at 17° from [1−10] and 1100 at 23° from [10−1], with a harmonic mean of 500. Their density-of-states mass, that of one band with both spins which would hold as many carriers as all their valleys do, is 15.8 mₑ. At the edge's own wavevector, the next band of its spin lies 0.22 eV higher. Among the states within 0.1 eV of the edge, that vertical distance falls to about 0.16 eV. The other spin's edge lies about 0.20 eV higher.", "Holes, whose edge lies at Γ: 36.0 mₑ at 6° from [111], 260 at 9° from a and 3300 at 25° from [01−1], with a harmonic mean of 94. Their density-of-states mass, that of one band with both spins which would hold as many carriers as all their valleys do, is 12.7 mₑ. At the edge's own wavevector, the next band of its spin lies 3.22 eV lower. Among the states within 0.1 eV of the edge, that vertical distance falls to about 3.19 eV. The other spin's edge lies about 1.48 eV lower.", "HSE06 puts the conduction bottom at zone-boundary point k = (0.5, 0, −0.5), so the electrons' masses may differ from these.", "The gap of these bands, 1.25 eV, is well under HSE06's, 3.07, but HSE06 can overstate the gaps of such compounds, so either may be the nearer.", "The remaining notes are on the crystal's structure and ground state.", "Its volume ends 6% smaller than in the measured structure from which it began. The calculation leaves out thermal and zero-point expansion.", "The magnetic order is undecided, since the lowest states are too close to rank with confidence."], "on_the_method": {"known_error": "We have no test on magnets or on crystals of molecules or on bands as narrow as its electrons' and holes', whose masses depend strongly on the functional, and whose real carriers often hop as small polarons."}}, "run_times": {"this_property": ["r²SCAN+rVV10 single point with band energies, 4 runs (49 atoms, 120 k-points, spin-polarised): from 64 s (bands at 74 k-points) to 1.8 min (bands at 320 k-points) on 16 vCPUs (AMD EPYC), summing to 6.4 min.", "BoltzTraP2, band interpolation and Boltzmann transport (49 atoms, 7 bands, 94 irreducible k-points): 3 s on 4 vCPUs (Intel Xeon).", "Together these used 1.7 vCPU-hours."]}}